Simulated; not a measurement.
{"series": "on hydroxylated α-Al₂O₃(0001), with 15.3 bridging OH per nm²: first a precursor of Al binds at O–H and loses Me as CH₄; and in this step H₂O replaces the grafted group's Me with OH, releasing CH₄", "what_changes": "the rest of the precursor", "about": "These values are gathered from the members' own records, and the series may have further members that aren't given here. A pair of members is compared in the methods that have both. The methods disagree on it if two put it in opposite orders, each by more than any stated margin, and it's otherwise too close to tell if one is within that margin. Signs are counted likewise. A percentage is null where the mean size is within the margin. Agreement between methods doesn't show that they're right.", "quantities": [{"quantity": "the barrier from the lowest earlier minimum on the surface to the saddle, in eV", "methods_and_checks": ["Plane-wave PAW DFT on slabs in the DFT code, with no zero-point terms. A learned potential proposed the structures, r²SCAN+rVV10 converged them, and any other method is a single point on those. This sort of step missed our check against measurements. Against 4 measured apparent activation energies, of silanes with silica's OH and of water with Al–CH₃, with zero-point terms added, r²SCAN+rVV10 was off by 0.27 eV on average (31% of their mean size), and too low in 2. On the same structures the error was 0.26 eV (30%) in HSE06-D3(BJ), 0.28 eV (33%) in rev-vdW-DF2, 0.48 eV (56%) in RPBE. Of 5 differences over 0.3 eV between those cases, r²SCAN+rVV10 had the right sign in 3, and was off by 0.45 eV (55%) on average. One reference was measured in supercritical CO₂, and one is our slope through two measured rates. No barrier of a metal precursor, or on a nitride, was checked. As a rough test of energies, one molecule's ligand exchanges in r²SCAN+rVV10 released this share of a whole cycle's measured heat, which includes the film's condensation: 72% for Al₂O₃. RPBE has no dispersion term, so can put a state that dispersion binds, as it does a large adsorbed molecule, far too high. The methods' agreement is therefore also counted without it."], "members": [{"member": "AlMe₂(OiPr) monomer", "r²SCAN+rVV10": 0.72, "HSE06-D3(BJ)": 0.82, "rev-vdW-DF2": 0.78, "RPBE": 0.8, "ωB97M-V": 0.85}, {"member": "AlMe₂Cl monomer", "r²SCAN+rVV10": 0.64, "HSE06-D3(BJ)": 0.73, "rev-vdW-DF2": 0.68, "RPBE": 0.76, "ωB97M-V": 0.74}, {"member": "AlMe₃ monomer", "r²SCAN+rVV10": 0.51, "HSE06-D3(BJ)": 0.62, "rev-vdW-DF2": 0.58, "RPBE": 0.74, "ωB97M-V": 0.63}], "agreement": {"margin": 0.03, "all methods but RPBE": {"on_each_member's_sign": {"agree": 3, "disagree": 0}, "on_each_pair's_order": {"agree": 3, "disagree": 0}}, "all methods": {"on_each_member's_sign": {"agree": 3, "disagree": 0}, "on_each_pair's_order": {"agree": 2, "disagree": 0, "too_close_to_tell": 1}}, "HSE06-D3(BJ) against r²SCAN+rVV10": {"on_each_member's_sign": {"agree": 3, "disagree": 0}, "on_each_pair's_order": {"agree": 3, "disagree": 0}, "mean_difference": 0.1, "mean_absolute_difference_as_percent_of_the_mean_size": 16.0, "mean_absolute_difference_in_changes_between_members_as_percent_of_their_mean_size": 9.5}, "rev-vdW-DF2 against r²SCAN+rVV10": {"on_each_member's_sign": {"agree": 3, "disagree": 0}, "on_each_pair's_order": {"agree": 3, "disagree": 0}, "mean_difference": 0.0567, "mean_absolute_difference_as_percent_of_the_mean_size": 9.1, "mean_absolute_difference_in_changes_between_members_as_percent_of_their_mean_size": 14.3}, "ωB97M-V against r²SCAN+rVV10": {"on_each_member's_sign": {"agree": 3, "disagree": 0}, "on_each_pair's_order": {"agree": 3, "disagree": 0}, "mean_difference": 0.117, "mean_absolute_difference_as_percent_of_the_mean_size": 18.7, "mean_absolute_difference_in_changes_between_members_as_percent_of_their_mean_size": 14.3}, "RPBE against r²SCAN+rVV10": {"on_each_member's_sign": {"agree": 3, "disagree": 0}, "on_each_pair's_order": {"agree": 2, "disagree": 0, "too_close_to_tell": 1}, "mean_difference": 0.143, "mean_absolute_difference_as_percent_of_the_mean_size": 23.0, "mean_absolute_difference_in_changes_between_members_as_percent_of_their_mean_size": 71.4}}}, {"quantity": "the largest rise on the whole way from the reactants to the products, any desorption included, in eV", "methods_and_checks": ["Plane-wave PAW DFT on slabs in the DFT code, with no zero-point terms. A learned potential proposed the structures, r²SCAN+rVV10 converged them, and any other method is a single point on those. This sort of step missed our check against measurements. Against 4 measured apparent activation energies, of silanes with silica's OH and of water with Al–CH₃, with zero-point terms added, r²SCAN+rVV10 was off by 0.27 eV on average (31% of their mean size), and too low in 2. On the same structures the error was 0.26 eV (30%) in HSE06-D3(BJ), 0.28 eV (33%) in rev-vdW-DF2, 0.48 eV (56%) in RPBE. Of 5 differences over 0.3 eV between those cases, r²SCAN+rVV10 had the right sign in 3, and was off by 0.45 eV (55%) on average. One reference was measured in supercritical CO₂, and one is our slope through two measured rates. No barrier of a metal precursor, or on a nitride, was checked. As a rough test of energies, one molecule's ligand exchanges in r²SCAN+rVV10 released this share of a whole cycle's measured heat, which includes the film's condensation: 72% for Al₂O₃. RPBE has no dispersion term, so can put a state that dispersion binds, as it does a large adsorbed molecule, far too high. The methods' agreement is therefore also counted without it."], "members": [{"member": "AlMe₂(OiPr) monomer", "r²SCAN+rVV10": 0.72, "HSE06-D3(BJ)": 0.82, "rev-vdW-DF2": 0.78, "RPBE": 0.8, "ωB97M-V": 0.85}, {"member": "AlMe₂Cl monomer", "r²SCAN+rVV10": 0.64, "HSE06-D3(BJ)": 0.73, "rev-vdW-DF2": 0.68, "RPBE": 0.76, "ωB97M-V": 0.74}, {"member": "AlMe₃ monomer", "r²SCAN+rVV10": 0.51, "HSE06-D3(BJ)": 0.62, "rev-vdW-DF2": 0.58, "RPBE": 0.74, "ωB97M-V": 0.63}], "agreement": {"margin": 0.03, "all methods but RPBE": {"on_each_member's_sign": {"agree": 3, "disagree": 0}, "on_each_pair's_order": {"agree": 3, "disagree": 0}}, "all methods": {"on_each_member's_sign": {"agree": 3, "disagree": 0}, "on_each_pair's_order": {"agree": 2, "disagree": 0, "too_close_to_tell": 1}}, "HSE06-D3(BJ) against r²SCAN+rVV10": {"on_each_member's_sign": {"agree": 3, "disagree": 0}, "on_each_pair's_order": {"agree": 3, "disagree": 0}, "mean_difference": 0.1, "mean_absolute_difference_as_percent_of_the_mean_size": 16.0, "mean_absolute_difference_in_changes_between_members_as_percent_of_their_mean_size": 9.5}, "rev-vdW-DF2 against r²SCAN+rVV10": {"on_each_member's_sign": {"agree": 3, "disagree": 0}, "on_each_pair's_order": {"agree": 3, "disagree": 0}, "mean_difference": 0.0567, "mean_absolute_difference_as_percent_of_the_mean_size": 9.1, "mean_absolute_difference_in_changes_between_members_as_percent_of_their_mean_size": 14.3}, "ωB97M-V against r²SCAN+rVV10": {"on_each_member's_sign": {"agree": 3, "disagree": 0}, "on_each_pair's_order": {"agree": 3, "disagree": 0}, "mean_difference": 0.117, "mean_absolute_difference_as_percent_of_the_mean_size": 18.7, "mean_absolute_difference_in_changes_between_members_as_percent_of_their_mean_size": 14.3}, "RPBE against r²SCAN+rVV10": {"on_each_member's_sign": {"agree": 3, "disagree": 0}, "on_each_pair's_order": {"agree": 2, "disagree": 0, "too_close_to_tell": 1}, "mean_difference": 0.143, "mean_absolute_difference_as_percent_of_the_mean_size": 23.0, "mean_absolute_difference_in_changes_between_members_as_percent_of_their_mean_size": 71.4}}}, {"quantity": "the saddle's energy from the gas, in eV", "methods_and_checks": ["Plane-wave PAW DFT on slabs in the DFT code, with no zero-point terms. A learned potential proposed the structures, r²SCAN+rVV10 converged them, and any other method is a single point on those. This sort of step missed our check against measurements. Against 4 measured apparent activation energies, of silanes with silica's OH and of water with Al–CH₃, with zero-point terms added, r²SCAN+rVV10 was off by 0.27 eV on average (31% of their mean size), and too low in 2. On the same structures the error was 0.26 eV (30%) in HSE06-D3(BJ), 0.28 eV (33%) in rev-vdW-DF2, 0.48 eV (56%) in RPBE. Of 5 differences over 0.3 eV between those cases, r²SCAN+rVV10 had the right sign in 3, and was off by 0.45 eV (55%) on average. One reference was measured in supercritical CO₂, and one is our slope through two measured rates. No barrier of a metal precursor, or on a nitride, was checked. As a rough test of energies, one molecule's ligand exchanges in r²SCAN+rVV10 released this share of a whole cycle's measured heat, which includes the film's condensation: 72% for Al₂O₃. RPBE has no dispersion term, so can put a state that dispersion binds, as it does a large adsorbed molecule, far too high. The methods' agreement is therefore also counted without it."], "members": [{"member": "AlMe₂(OiPr) monomer", "r²SCAN+rVV10": -0.12, "HSE06-D3(BJ)": 0.05, "rev-vdW-DF2": 0.01, "RPBE": 0.57, "ωB97M-V": 0.07}, {"member": "AlMe₂Cl monomer", "r²SCAN+rVV10": -0.04, "HSE06-D3(BJ)": 0.1, "rev-vdW-DF2": 0.05, "RPBE": 0.52, "ωB97M-V": 0.12}, {"member": "AlMe₃ monomer", "r²SCAN+rVV10": -0.2, "HSE06-D3(BJ)": -0.05, "rev-vdW-DF2": -0.08, "RPBE": 0.47, "ωB97M-V": -0.02}], "agreement": {"margin": 0.03, "all methods but RPBE": {"on_each_member's_sign": {"agree": 0, "disagree": 2, "too_close_to_tell": 1}, "on_each_pair's_order": {"agree": 3, "disagree": 0}}, "all methods": {"on_each_member's_sign": {"agree": 0, "disagree": 3}, "on_each_pair's_order": {"agree": 2, "disagree": 1}}, "HSE06-D3(BJ) against r²SCAN+rVV10": {"on_each_member's_sign": {"agree": 1, "disagree": 2}, "on_each_pair's_order": {"agree": 3, "disagree": 0}, "mean_difference": 0.153, "mean_absolute_difference_as_percent_of_the_mean_size": 127.8, "mean_absolute_difference_in_changes_between_members_as_percent_of_their_mean_size": 18.7}, "rev-vdW-DF2 against r²SCAN+rVV10": {"on_each_member's_sign": {"agree": 1, "disagree": 1, "too_close_to_tell": 1}, "on_each_pair's_order": {"agree": 3, "disagree": 0}, "mean_difference": 0.113, "mean_absolute_difference_as_percent_of_the_mean_size": 94.4, "mean_absolute_difference_in_changes_between_members_as_percent_of_their_mean_size": 25.0}, "ωB97M-V against r²SCAN+rVV10": {"on_each_member's_sign": {"agree": 0, "disagree": 2, "too_close_to_tell": 1}, "on_each_pair's_order": {"agree": 3, "disagree": 0}, "mean_difference": 0.177, "mean_absolute_difference_as_percent_of_the_mean_size": 147.2, "mean_absolute_difference_in_changes_between_members_as_percent_of_their_mean_size": 18.8}, "RPBE against r²SCAN+rVV10": {"on_each_member's_sign": {"agree": 0, "disagree": 3}, "on_each_pair's_order": {"agree": 2, "disagree": 1}, "mean_difference": 0.64, "mean_absolute_difference_as_percent_of_the_mean_size": 533.3, "mean_absolute_difference_in_changes_between_members_as_percent_of_their_mean_size": 81.2}}}, {"quantity": "the adsorption energy, in eV", "methods_and_checks": ["Plane-wave PAW DFT on slabs in the DFT code, with no zero-point terms. A learned potential proposed the structures, r²SCAN+rVV10 converged them, and any other method is a single point on those. This sort of step missed our check against measurements. Against 4 measured apparent activation energies, of silanes with silica's OH and of water with Al–CH₃, with zero-point terms added, r²SCAN+rVV10 was off by 0.27 eV on average (31% of their mean size), and too low in 2. On the same structures the error was 0.26 eV (30%) in HSE06-D3(BJ), 0.28 eV (33%) in rev-vdW-DF2, 0.48 eV (56%) in RPBE. Of 5 differences over 0.3 eV between those cases, r²SCAN+rVV10 had the right sign in 3, and was off by 0.45 eV (55%) on average. One reference was measured in supercritical CO₂, and one is our slope through two measured rates. No barrier of a metal precursor, or on a nitride, was checked. As a rough test of energies, one molecule's ligand exchanges in r²SCAN+rVV10 released this share of a whole cycle's measured heat, which includes the film's condensation: 72% for Al₂O₃. RPBE has no dispersion term, so can put a state that dispersion binds, as it does a large adsorbed molecule, far too high. The methods' agreement is therefore also counted without it."], "members": [{"member": "AlMe₂(OiPr) monomer", "r²SCAN+rVV10": -0.84, "HSE06-D3(BJ)": -0.78, "rev-vdW-DF2": -0.77, "RPBE": -0.23, "ωB97M-V": -0.78}, {"member": "AlMe₂Cl monomer", "r²SCAN+rVV10": -0.68, "HSE06-D3(BJ)": -0.64, "rev-vdW-DF2": -0.63, "RPBE": -0.24, "ωB97M-V": -0.63}, {"member": "AlMe₃ monomer", "r²SCAN+rVV10": -0.71, "HSE06-D3(BJ)": -0.67, "rev-vdW-DF2": -0.66, "RPBE": -0.27, "ωB97M-V": -0.65}], "agreement": {"margin": 0.03, "all methods but RPBE": {"on_each_member's_sign": {"agree": 3, "disagree": 0}, "on_each_pair's_order": {"agree": 2, "disagree": 0, "too_close_to_tell": 1}}, "all methods": {"on_each_member's_sign": {"agree": 3, "disagree": 0}, "on_each_pair's_order": {"agree": 0, "disagree": 1, "too_close_to_tell": 2}}, "HSE06-D3(BJ) against r²SCAN+rVV10": {"on_each_member's_sign": {"agree": 3, "disagree": 0}, "on_each_pair's_order": {"agree": 2, "disagree": 0, "too_close_to_tell": 1}, "mean_difference": 0.0467, "mean_absolute_difference_as_percent_of_the_mean_size": 6.3, "mean_absolute_difference_in_changes_between_members_as_percent_of_their_mean_size": 12.5}, "rev-vdW-DF2 against r²SCAN+rVV10": {"on_each_member's_sign": {"agree": 3, "disagree": 0}, "on_each_pair's_order": {"agree": 2, "disagree": 0, "too_close_to_tell": 1}, "mean_difference": 0.0567, "mean_absolute_difference_as_percent_of_the_mean_size": 7.6, "mean_absolute_difference_in_changes_between_members_as_percent_of_their_mean_size": 12.5}, "ωB97M-V against r²SCAN+rVV10": {"on_each_member's_sign": {"agree": 3, "disagree": 0}, "on_each_pair's_order": {"agree": 2, "disagree": 0, "too_close_to_tell": 1}, "mean_difference": 0.0567, "mean_absolute_difference_as_percent_of_the_mean_size": 7.6, "mean_absolute_difference_in_changes_between_members_as_percent_of_their_mean_size": 6.2}, "RPBE against r²SCAN+rVV10": {"on_each_member's_sign": {"agree": 3, "disagree": 0}, "on_each_pair's_order": {"agree": 0, "disagree": 1, "too_close_to_tell": 2}, "mean_difference": 0.497, "mean_absolute_difference_as_percent_of_the_mean_size": 66.8, "mean_absolute_difference_in_changes_between_members_as_percent_of_their_mean_size": 106.3}}}, {"quantity": "the reaction energy, in eV", "methods_and_checks": ["Plane-wave PAW DFT on slabs in the DFT code, with no zero-point terms. A learned potential proposed the structures, r²SCAN+rVV10 converged them, and any other method is a single point on those. This sort of step missed our check against measurements. Against 4 measured apparent activation energies, of silanes with silica's OH and of water with Al–CH₃, with zero-point terms added, r²SCAN+rVV10 was off by 0.27 eV on average (31% of their mean size), and too low in 2. On the same structures the error was 0.26 eV (30%) in HSE06-D3(BJ), 0.28 eV (33%) in rev-vdW-DF2, 0.48 eV (56%) in RPBE. Of 5 differences over 0.3 eV between those cases, r²SCAN+rVV10 had the right sign in 3, and was off by 0.45 eV (55%) on average. One reference was measured in supercritical CO₂, and one is our slope through two measured rates. No barrier of a metal precursor, or on a nitride, was checked. As a rough test of energies, one molecule's ligand exchanges in r²SCAN+rVV10 released this share of a whole cycle's measured heat, which includes the film's condensation: 72% for Al₂O₃. RPBE has no dispersion term, so can put a state that dispersion binds, as it does a large adsorbed molecule, far too high. The methods' agreement is therefore also counted without it."], "members": [{"member": "AlMe₂(OiPr) monomer", "r²SCAN+rVV10": -1.8, "HSE06-D3(BJ)": -1.63, "rev-vdW-DF2": -1.66, "RPBE": -1.45, "ωB97M-V": -1.72}, {"member": "AlMe₂Cl monomer", "r²SCAN+rVV10": -1.91, "HSE06-D3(BJ)": -1.77, "rev-vdW-DF2": -1.81, "RPBE": -1.78, "ωB97M-V": -1.83}, {"member": "AlMe₃ monomer", "r²SCAN+rVV10": -1.84, "HSE06-D3(BJ)": -1.72, "rev-vdW-DF2": -1.77, "RPBE": -1.72, "ωB97M-V": -1.79}], "agreement": {"margin": 0.03, "all methods but RPBE": {"on_each_member's_sign": {"agree": 3, "disagree": 0}, "on_each_pair's_order": {"agree": 3, "disagree": 0}}, "all methods": {"on_each_member's_sign": {"agree": 3, "disagree": 0}, "on_each_pair's_order": {"agree": 3, "disagree": 0}}, "HSE06-D3(BJ) against r²SCAN+rVV10": {"on_each_member's_sign": {"agree": 3, "disagree": 0}, "on_each_pair's_order": {"agree": 3, "disagree": 0}, "mean_difference": 0.143, "mean_absolute_difference_as_percent_of_the_mean_size": 7.7, "mean_absolute_difference_in_changes_between_members_as_percent_of_their_mean_size": 45.5}, "rev-vdW-DF2 against r²SCAN+rVV10": {"on_each_member's_sign": {"agree": 3, "disagree": 0}, "on_each_pair's_order": {"agree": 3, "disagree": 0}, "mean_difference": 0.103, "mean_absolute_difference_as_percent_of_the_mean_size": 5.6, "mean_absolute_difference_in_changes_between_members_as_percent_of_their_mean_size": 63.6}, "ωB97M-V against r²SCAN+rVV10": {"on_each_member's_sign": {"agree": 3, "disagree": 0}, "on_each_pair's_order": {"agree": 3, "disagree": 0}, "mean_difference": 0.07, "mean_absolute_difference_as_percent_of_the_mean_size": 3.8, "mean_absolute_difference_in_changes_between_members_as_percent_of_their_mean_size": 27.3}, "RPBE against r²SCAN+rVV10": {"on_each_member's_sign": {"agree": 3, "disagree": 0}, "on_each_pair's_order": {"agree": 3, "disagree": 0}, "mean_difference": 0.2, "mean_absolute_difference_as_percent_of_the_mean_size": 10.8, "mean_absolute_difference_in_changes_between_members_as_percent_of_their_mean_size": 209.1}}}]}